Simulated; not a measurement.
{"formula": "Tl2BaBe2F8", "space_group": "R-3m", "property": "refractive index and optical absorption", "method": {"name": "r²SCAN+rVV10 by independent particles, moved to HSE06's gap, without excitons, local fields, phonons or spin–orbit coupling", "program": "dft", "known_error": "In our tests on 54 crystals with direct gaps over 1.2 eV, it missed the refractive index measured below the gap by 3% on average, while Abbe numbers were about a quarter too high, and absorption near the edge was often only half the measured."}, "notes": ["If p, d or f levels of Tl form a band edge, spin–orbit coupling mixes them, which can shrink the spread between polarisations.", "The onsets share the error of HSE06's gap. In our tests on ten halides of Tl or Pb, HSE06 without spin–orbit coupling missed the measured gap by 0.3 eV on average, either way.", "In our tests on five halides of Tl or Pb, HSE06's gap with the coupling was 0.4 to 1.0 eV narrower than the measured one.", "Coordinates of k are in the reciprocal axes of the conventional cell.", "The remaining notes are on the crystal's structure and ground state.", "Without spin–orbit coupling, the gap in r²SCAN+rVV10 of a halide of Tl or Pb is typically about 10% too narrow.", "With spin–orbit coupling a gap in r²SCAN+rVV10 is usually too narrow, so it needn't be nearer the real one than the gap without."], "caution": "Some of these results are doubtful; see the notes after them.", "values": {"refractive_index_at_long_wavelengths": 1.68, "electronic_permittivity": 2.84, "refractive_index_at_589_nm": 1.71, "refractive_index_at_589_nm_by_polarisation": {"across c": 1.72, "along c": 1.69}, "birefringence_at_long_wavelengths": 0.022, "birefringence_at_589_nm": 0.027, "abbe_number": 39, "onset_of_direct_absorption_at_1_per_μm_eV": 6.22, "onset_above_band_gap_eV": 0.12, "onset_of_direct_absorption_at_10_per_μm_eV": 6.22, "direct_absorption_at_589_nm_per_μm": 0, "efficiency_of_an_ideal_solar_cell_0.5_μm_thick_by_direct_absorption_percent": 0.0}, "structure": {"cell": {"a": 5.505, "c": 21.916}, "sites": [["Tl", "6c", 0, 0, 0.2036], ["Ba", "3a", 0, 0, 0], ["Be", "6c", 0, 0, 0.4019], ["F", "6c", 0, 0, 0.3309], ["F", "18h", 0.1531, 0.8469, 0.5747]], "relaxed_in": "r²SCAN+rVV10", "starting_structure": "a calculated one, made by putting other elements into a structure from the Materials Project or the Crystallography Open Database and relaxing it with the learned potential PET-OMat"}, "ground_state": {"method": "r²SCAN+rVV10", "program": "dft", "energy_above_hull_meV_per_atom": 6, "magnetic_order": "none"}, "notes_on_the_results": {"notes": ["Every transition is moved up by 0.72 eV, which makes the least direct gap 6.22 eV, as in HSE06. The band gap in HSE06 is 6.10 eV, and without phonons nothing is absorbed between the two.", "The transition across r²SCAN+rVV10's least direct gap, at a point near k = (0.29, 0.33, 0.93), is allowed: its Kane energy 2|p|²/m is 2.08 eV, as a mean over polarisations (3.1 across c and 0.01 along c). Another strong transition lies only 0.07 eV higher, and isn't counted.", "Some polarisation reaches 1 per μm at 6.22 eV, and at 6.31 eV all of them do, a spread of 0.09 eV. By axis, it is first reached at 6.22 eV across c and 6.31 eV along c.", "Up to 13 eV, the mean ε₂, smoothed by 0.1 eV, has 5 peaks, of which the lowest in energy and the most prominent are 4.2 at 6.6 eV, 4.1 at 7.0 eV, 2.1 at 9.0 eV and 2.2 at 10.4 eV.", "Spin–orbit coupling, which is left out, narrows the least direct gap by 0.30 eV, and may move the onsets by as much.", "The remaining notes are on the crystal's structure and ground state.", "The crystal's strongest bonds, judged by their lengths, formed layers before its relaxation, and now form a three-dimensional network."]}, "run_times": {"this_property": ["HSE06 single point with band energies (13 atoms, 36 k-points, bands at 6 k-points): 27 s on 16 vCPUs (Intel Xeon).", "r²SCAN+rVV10 single point with independent-particle optics (13 atoms, 108 k-points, 94 bands, k·p interpolation between the k-points): 38 s on 4 vCPUs (Intel Xeon).", "r²SCAN+rVV10 single point with independent-particle optics (13 atoms, 108 k-points, 1 k-point for the optics, 31 empty bands): 22 s on 4 vCPUs (Intel Xeon).", "Together these used 11 vCPU-minutes."]}}